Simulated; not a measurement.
{"formula": "NbRhAs2", "space_group": "Pnma", "property": "electric field gradients and quadrupole couplings", "method": {"name": "r²SCAN", "program": "dft", "known_error": "In our tests on 74 crystals, 83 quadrupole couplings of various elements lay typically 10% from the measured ones, and within 25% four times in five, though small ones can be far off."}, "notes": ["The gradients are for atoms at rest. Vzz is the tensor's principal value of largest size. A coupling is the size of eQVzz/h, for the isotope's tabulated quadrupole moment Q (Stone, IAEA, INDC(NDS)-0833, 2021). A site's number counts its element's sites in the structure's order."], "caution": "Some of these results are doubtful; see the notes after them.", "values": {"sites": {"Nb": {"Vzz_1e21_V_per_m2": -3.74, "asymmetry": 0.07, "isotope": "93Nb", "quadrupole_coupling_size_MHz": 29.0, "highest_NQR_line_MHz": 4.82}, "Rh": {"Vzz_1e21_V_per_m2": -3.58, "asymmetry": 0.53}, "As1": {"Vzz_1e21_V_per_m2": 8.16, "asymmetry": 0.47, "Vzz_axis": "at 48° to its shortest bond (to Rh)", "isotope": "75As", "quadrupole_coupling_size_MHz": 61.3, "highest_NQR_line_MHz": 31.8}, "As2": {"Vzz_1e21_V_per_m2": -10.3, "asymmetry": 0.94, "Vzz_axis": "at 15° to its shortest bond (to Rh)", "isotope": "75As", "quadrupole_coupling_size_MHz": 77.7, "highest_NQR_line_MHz": 44.2}}}, "structure": {"cell": {"a": 5.705, "b": 3.558, "c": 12.856}, "sites": [["Nb", "4c", 0.0033, 0.25, 0.1721], ["Rh", "4c", 0.0078, 0.25, 0.4093], ["As", "4c", 0.1601, 0.25, 0.6964], ["As", "4c", 0.1871, 0.25, 0.9623]], "relaxed_in": "r²SCAN", "starting_structure": "a calculated one from the Alexandria database"}, "ground_state": {"method": "r²SCAN", "program": "dft", "energy_above_hull_meV_per_atom": 15, "magnetic_order": "none"}, "notes_on_the_results": {"notes": ["By Löwdin's projections, As1's p orbital along the axis of Vzz holds 1.10 electrons, and the two across it 1.20 each on average; As2's p orbital along the axis of Vzz holds 1.24 electrons, and the two across it 1.12 each on average. These counts move charge from anions to cations, so they compare only between sites with like neighbours, and to about 0.03 electron. In our tests an imbalance of under 0.2 electron followed the gradient poorly.", "At Nb and Rh, a coarser mesh of k-points may change the gradient by up to a quarter, or by 0.04 × 10²¹ V/m² where it is small.", "Where the asymmetry is near 1, Vzz's sign and axis say little."]}, "run_times": {"this_property": ["r²SCAN single point with electric field gradients, 2 runs (16 atoms): 13 s (360 k-points) and 20 s (720 k-points) on 16 vCPUs (AMD EPYC).", "r²SCAN single point (16 atoms, 360 k-points): 16 s on 16 vCPUs (AMD EPYC).", "Together these used 13 vCPU-minutes."]}}